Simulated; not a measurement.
{"formula": "Zr3TiF15", "space_group": "C2/c", "property": "effective masses", "method": {"name": "r²SCAN+U without spin–orbit coupling or phonons, as the bare bands' conductivity masses, averaged over each edge's carriers at 300 K", "program": "The DFT code and BoltzTraP2 26.3.1"}, "notes": ["A carrier's mass is the harmonic mean over directions.", "The distance to the next band is the least at one k-point, among the states within 0.1 eV of the edge.", "A density-of-states mass is that of one band with both spins which would hold as many carriers.", "The moments are held in their order, which a real crystal may have lost at 300 K. Another order, even of nearly the same energy, can halve or double a heavy mass.", "Values are capped at 50 mₑ. A heavier mass is only rough, and the interpolation's noise can make it far too light.", "These masses can depend strongly on the U, and with the same U two codes differed by a quarter in one of our tests. Real carriers in such a crystal may hop as small polarons, which are left out.", "The remaining notes are on the crystal's structure and ground state.", "In our tests on five chlorides and bromides, the gap in r²SCAN with a U was up to 1.5 eV too narrow. We have tested no fluoride, whose gap may be several eV too narrow.", "r²SCAN+U can choose the wrong magnetic order, or give one to a crystal that really has none.", "A U can give moments to a compound with one d electron that really has none, as it does the metal SrVO₃, and VO₂, whose ions really pair.", "With a U, an order of the d orbitals can distort a crystal far more than it really does."], "caution": "Some of these results are doubtful; see the notes after them.", "values": {"electron_mass_mₑ": 9.9, "electron_masses_by_direction_mₑ": {"at 11° from [10−1]": 6.7, "at 4° from [101]": 13, "along b": 14}, "electron_density_of_states_mass_mₑ": 5.4, "effective_density_of_conduction_states_at_300_K_per_cm3": 3.2e+20, "conduction_bottom_at": "Γ", "distance_to_the_next_conduction_band_of_its_spin_eV": 0.0, "distance_to_the_conduction_bottom_of_the_other_spin_eV": 0.22, "hole_mass_mₑ": 30, "hole_masses_by_direction_mₑ": {"along c": 11, "along b": "over 50", "normal to the bc plane": "over 50"}, "hole_density_of_states_mass_mₑ": 15, "effective_density_of_valence_states_at_300_K_per_cm3": 1.4e+21, "valence_top_at": "Γ", "distance_to_the_next_valence_band_of_its_spin_eV": 0.0, "distance_to_the_valence_top_of_the_other_spin_eV": "over 3"}, "structure": {"cell": {"a": 10.193, "b": 11.935, "c": 7.868, "beta": 105.48}, "sites": [["Zr", "4e", 0, 0.1819, 0.25], ["Zr", "8f", 0.2153, 0.4659, 0.3191], ["Ti", "4e", 0, 0.7507, 0.25], ["F", "4e", 0, 0.4587, 0.25], ["F", "8f", 0.0242, 0.2545, 0.0133], ["F", "8f", 0.1143, 0.0666, 0.1462], ["F", "8f", 0.1431, 0.1332, 0.7803], ["F", "8f", 0.144, 0.1027, 0.4596], ["F", "8f", 0.1447, 0.3639, 0.7747], ["F", "8f", 0.1567, 0.2983, 0.3232], ["F", "8f", 0.1613, 0.4837, 0.0472]], "relaxed_in": "r²SCAN+U (U = 1.4 eV on Ti)", "starting_structure": "a guess, made by putting other elements into another crystal's structure, and relaxing or resizing it with learned potentials"}, "ground_state": {"method": "r²SCAN+U", "program": "dft", "energy_above_hull_meV_per_atom": 0, "magnetic_order": "ferromagnetic", "kind_of_order_is_decided_in_this_method": false}, "notes_on_the_results": {"notes": ["Holes, whose edge lies at Γ: 10.6 mₑ along c, 230 along b and 310 normal to the bc plane, with a harmonic mean of 29.6. Their density-of-states mass, that of one band with both spins which would hold as many carriers as all their valleys do, is 14.9 mₑ. Two bands of one spin meet at the edge, to within 5 meV. The other spin's edge lies about 4.12 eV lower.", "The remaining notes are on the crystal's structure and ground state.", "The crystal's relaxation began in space group R-3c with 38 atoms in the primitive cell, and didn't keep that symmetry.", "The magnetic order is undecided, since the lowest states are too close to rank with confidence."], "on_the_method": {"known_error": "We have no test on magnets or on bands as narrow as its electrons' and holes', whose masses depend strongly on the functional and the U, and whose real carriers often hop as small polarons."}}, "run_times": {"this_property": ["r²SCAN+U single point with band energies, 5 runs (38 atoms, 96 k-points, spin-polarised): from 50 s (bands at 1 k-point) to 6.5 min (bands at 320 k-points) on 16 vCPUs (Intel Xeon), summing to 14 min.", "BoltzTraP2, band interpolation and Boltzmann transport (38 atoms, 14 bands, 158 irreducible k-points): 4 s on 4 vCPUs (AMD EPYC).", "Together these used 3.9 vCPU-hours."]}}